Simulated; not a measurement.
{"formula": "AlTaO4", "space_group": "Pnc2", "property": "piezoelectric response", "method": {"name": "r²SCAN, from the Berry phases and stresses of strained cells, the Born charges and the vibrations at Γ, at 0 K", "program": "dft", "known_error": "In our tests of r²SCAN on three crystals like wurtzite, d₃₃ was 2 to 20% from the measured one, and a soft crystal's coefficients, or those whose electrons' and atoms' parts largely cancel, can be much further off."}, "notes": ["The coefficients are the independent ones of one domain, in Voigt's notation, with x along a and y in the plane of a and b. e is for a held strain, and d for a free crystal. Both change sign in the inverted crystal.", "The values leave out spin–orbit coupling.", "The remaining notes are on the crystal's structure and ground state.", "In a wide-gap oxide of Ti, V, Nb, Ta, Mo or W, the gap in r²SCAN is typically 0 to 15% below the measured edge of absorption, by our tests."], "values": {"largest_longitudinal_e_C_per_m2": 1.19, "largest_longitudinal_d_pC_per_N": 6.9, "largest_shear_d_pC_per_N": 16.3, "size_of_hydrostatic_d_pC_per_N": 2.1, "largest_longitudinal_g_mV_m_per_N": 34.5, "largest_thickness_coupling_k2_percent": 2.4, "largest_shear_thickness_coupling_k2_percent": 10.8, "largest_clamped_film_e31f_C_per_m2": 1.82, "largest_harvesting_figure_GPa": 17.9, "e_C_per_m2": {"e15": -1.02, "e24": 1.41, "e31": -0.62, "e32": 0.28, "e33": -0.7}, "d_pC_per_N": {"d15": -12.9, "d24": 16.3, "d31": -1.9, "d32": 3.0, "d33": -3.2}, "elastic_constants_GPa": {"C11": 415, "C12": 170, "C13": 106, "C22": 391, "C23": 181, "C33": 326, "C44": 86.8, "C55": 79.2, "C66": 124}}, "structure": {"cell": {"a": 4.836, "b": 4.583, "c": 5.467}, "sites": [["Al", "2a", 0, 0, 0], ["Ta", "2b", 0.5, 0, 0.3481], ["O", "4c", 0.1715, 0.2343, 0.271], ["O", "4c", 0.3202, 0.7166, 0.5442]], "relaxed_in": "r²SCAN", "starting_structure": "a calculated one from the Alexandria database"}, "ground_state": {"method": "r²SCAN", "program": "dft", "energy_above_hull_meV_per_atom": 40, "magnetic_order": "none"}, "notes_on_the_results": {"notes": ["The longitudinal e is largest in size along (x, y, z) = (0.74, 0.00, 0.67), at −1.19 C/m². Of that, +0.15 comes from the electrons with the atoms held, and −1.34 from the atoms' shifts, to which the vibration at 136 cm⁻¹ (69% Ta, 16% O and 15% Al, by kinetic energy) gives −0.97.", "A plate's most nearly longitudinal thickness vibration has a coupling k² of up to 2.4%, with the plate's normal along (x, y, z) = (0.67, 0.00, 0.74). Along it, the static permittivity with the cell held is 19.8, and the stiffness against stretching is 313 GPa. A shear thickness vibration's k² is up to 10.8%, with the normal along b. Its motion is along (x, y, z) = (0.00, 0.00, 1.00), with an e of 1.41 C/m² in size and a stiffness at zero field of 86.8 GPa. The static permittivity along that normal is 21.4.", "In a film that its substrate holds in the plane, the transverse coefficient e₃₁,f, which is the charge on its faces for a stretch in the plane, is up to 1.82 C/m² in size, with the film's normal along (x, y, z) = (0.16, 0.82, 0.55). With that normal, e₃₁,f is −1.82 C/m² for a stretch along (x, y, z) = (0.16, −0.57, 0.81), against −0.58 for one across that. Of the −1.82, +0.04 comes from the electrons with the atoms held, and −1.86 from the atoms' shifts, to which the vibration at 206 cm⁻¹ (57% O, 26% Ta and 17% Al, by kinetic energy) gives −1.00. The harvesting figure e₃₁,f²/ε is up to 17.9 GPa, with the normal along (x, y, z) = (0.00, 0.82, 0.58), where the film's relative permittivity is 20.8.", "In size, the largest longitudinal d is 6.9 pC/N, along (x, y, z) = (0.00, 0.85, 0.53). The largest voltage coefficient g of a plate with electrodes on its faces, which is d over the free crystal's permittivity, both along its normal, is 34.5 mV m/N, along (x, y, z) = (0.00, 0.83, 0.56). The largest shear coefficient of any cut is 16.3 pC/N in size, with the field along b, and the shear in a plane that contains the field. The hydrostatic coefficient, which is the polarisation that an equal pressure on all sides gives, is 2.1 pC/N in size. For a field along the polar axis, in whichever sense gives the larger result, the least of the three principal strain coefficients is −3.0 pC/N.", "The remaining notes are on the crystal's structure and ground state.", "The crystal lies 40 meV per atom above another structure of this formula, a measured one (COD 9004254) in space group Pbcn."]}, "run_times": {"this_property": ["r²SCAN DFPT Γ-point phonons, permittivity and Born charges with their ground state (12 atoms, 96 k-points, further k-points of its own for the field's response): 22 s on 16 vCPUs (Intel Xeon).", "r²SCAN single point with Berry-phase polarisation, 7 runs (12 atoms, 150 k-points): 16 to 21 s each on 4 vCPUs (Intel Xeon), summing to 2.2 min.", "Together these used 15 vCPU-minutes."]}}